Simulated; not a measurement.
{"formula": "Ba2CaCu3F14", "space_group": "C2/c", "property": "lattice thermal conductivity", "of": {"temperature_K": 600}, "method": {"name": "the phonons' Boltzmann equation with three-phonon, four-phonon and isotope scattering but none by spins, and wave-like tunnelling between branches, on forces from r²SCAN", "program": "The DFT code, phono3py 4.13 and FourPhonon 1.3, with our own scripts for the force constants", "known_error": "In our tests near 300 K, some in PBEsol, crystals that were too anharmonic for this method or had imaginary modes came out at 0.3 to 4 times the measured value."}, "notes": ["The crystal is taken as perfectly ordered, and any mixing of its elements on one kind of site, as in a solid solution, would usually lower the conductivity, and greatly if their masses differ widely.", "An element's sites are numbered in the order in which the structure lists them.", "Wavevectors q are in the reciprocal axes of the conventional cell.", "The remaining notes are on the crystal's structure and ground state.", "r²SCAN can choose the wrong magnetic order, or give one to a crystal that really has none."], "caution": "Some of these results are doubtful; see the notes after them.", "values": {"conductivity_W_per_m_K": null}, "structure": {"cell": {"a": 13.589, "b": 5.303, "c": 14.627, "beta": 92.18}, "sites": [["Ba", "8f", 0.1947, 0.4489, 0.1183], ["Ca", "4e", 0, 0.9211, 0.25], ["Cu", "4a", 0, 0, 0], ["Cu", "8f", 0.1182, 0.4831, 0.3765], ["F", "8f", 0.0118, 0.4421, 0.6591], ["F", "8f", 0.0593, 0.0514, 0.1158], ["F", "8f", 0.081, 0.2938, 0.4809], ["F", "8f", 0.128, 0.1979, 0.2978], ["F", "8f", 0.1191, 0.2215, 0.9526], ["F", "8f", 0.1602, 0.3037, 0.7792], ["F", "8f", 0.2513, 0.0601, 0.5815]], "relaxed_in": "r²SCAN", "starting_structure": "a calculated one from the Materials Project"}, "ground_state": {"method": "r²SCAN", "program": "dft", "energy_above_hull_meV_per_atom": 0, "magnetic_order": "antiferromagnetic"}, "notes_on_the_results": {"notes": ["The conductivity isn't settled, since at 600 K the calculated widths of its phonons are on average 9.6% of their frequencies, and we trust this perturbation theory only up to 8%. The fitted force constants give no imaginary phonon.", "The solution itself came to 0.90 W/(m K), as a mean over directions. That and the figures below may be far off, and count as no values. In our tests, crystals that were too anharmonic mostly came out at 0.4 to 0.9 times their measured conductivities, but CuI at 4 times. The force constants were fitted to the forces in 36 randomly displaced supercells, with Born charges found by perturbation theory with PBEsol+U, on the crystal as relaxed in that, with a U of 7 eV on Cu.", "By direction, the solution came to 0.75 W/(m K) along a, 1.05 along b and 0.92 along c.", "The forces are those of the antiferromagnetic state that was calculated, at 0 K. Its spins then have less symmetry than the crystal, so the fit averages the force constants over their domains, and misses the harmonic forces by 0.9%. Heat that the spins carry is left out, and so is their scattering of phonons. That scattering would lower the lattice's part, above all where the spins are disordered. In our test at 300 K, MnF₂, MnO and MnTe, and NiO and Fe₂O₃ with a U, came out at 0.7 to 1.4 times their measured conductivities, but Cr₂O₃ at 3.4 times.", "The heat capacity is 3.02 MJ/(m³ K). In displacements as large as classical thermal motion's, the cubic forces are 29% of the harmonic ones. The strongest bonds set that figure, which says little of a loosely held atom. Over all the modes, most of which carry little heat, the phonons' widths are on average 9.6% of their frequencies. Four-phonon collisions make 21% of the scattering of those that carry the heat.", "Half of the heat is carried by phonons below 42 cm⁻¹, and nine tenths below 184, in a spectrum that reaches 560. Half is carried by free paths of over 4.5 nm, in modes that hold 0.50% of the heat capacity. Half is carried by phonons that are faster than 2.2 km/s, and half by those that live longer than 2.1 ps. These medians follow whichever modes still carry the heat, so more scattering can raise them.", "By frequency, in steps of 50 cm⁻¹ from zero, the shares of the heat are 64, 20, 5, 2, 2, 2 and 1%, with 5% above 350. By branch, counted from the lowest at each wavevector, the first 6 carry 27, 25, 11, 5, 5 and 1%, and the other 114 together 25%.", "These are the 8 modes with the largest shares of the heat on this mesh of 126 wavevectors, each with its number of equivalent wavevectors, its frequency, speed and lifetime, and their joint share: branch 3 at q = (0, 1/7, 0), ×2, 42 cm⁻¹, 4.5 km/s, 2.7 ps, 4.0%; branch 1 at q = (0, 0, 1/3), ×2, 18 cm⁻¹, 2.3 km/s, 11 ps, 3.6%; branch 1 at q = (1/3, 0, 0), ×2, 19 cm⁻¹, 2.2 km/s, 10 ps, 3.5%; branch 1 at q = (1/3, 1/7, 0), ×4, 29 cm⁻¹, 2.3 km/s, 5.6 ps, 3.4%; branch 2 at q = (0, 1/7, 1/3), ×4, 31 cm⁻¹, 2.5 km/s, 4.2 ps, 3.2%; branch 2 at q = (0, 0, 1/3), ×2, 19 cm⁻¹, 2.5 km/s, 8.0 ps, 3.1%; branch 2 at q = (0, 1/7, 0), ×2, 24 cm⁻¹, 2.6 km/s, 5.5 ps, 2.9%; branch 2 at q = (1/3, 1/7, 0), ×4, 30 cm⁻¹, 2.4 km/s, 4.0 ps, 2.8%. The modes nearest Γ also stand for the longer waves that the mesh misses, so their shares, and those of the lowest frequencies, depend on the mesh. The four-phonon rates are sampled at random, so the lifetime and share of a mode that is scattered mostly that way can be far off.", "It would be 12% higher without four-phonon scattering, the same with one isotope of each element, and the same by relaxation times, which treat every collision as resisting the flow. Tunnelling between modes gives 62% of it, or 0.56 W/(m K), which is left out of the shares of the heat above. Our own correction for the longest sound waves, which phono3py's mesh samples poorly, gives 7% of the conductivity. In grains of 100 nm, whose walls scatter every phonon, it is 0.88 W/(m K), or 98% as much. That includes 0.56 W/(m K) of tunnelling, which was calculated again with the walls' scattering added to the modes' widths. Of the heat in those grains, tunnelling aside, half is carried below 44 cm⁻¹ and nine tenths below 210, and the lowest three branches carry 61%. With tunnelling, the conductivity within such a grain is 0.72 W/(m K) along a, 1.02 along b and 0.89 along c. Tunnelling isn't calculated again for the mean values without four-phonon scattering and with one isotope of each element, but is held at 0.56 W/(m K).", "By the fitted force constants, the lowest optical mode at Γ is 44 cm⁻¹, moving the atoms mostly along a, with 42% of its kinetic energy on F (11% on F7), 31% on Ba and 27% on Cu (15% on Cu1 and 12% on Cu2); and the lowest mode of the waves that double the cell, at q = (0, 0, 1/2), is 26 cm⁻¹, moving the atoms mostly along a, with 39% of its kinetic energy on Ba, 34% on F and 23% on Cu (15% on Cu2). Under 40 cm⁻¹ the fit can be off by tens of cm⁻¹, and can hide a weak instability. A mode can be low because its atoms are heavy, so these shares needn't show which atom is held most loosely.", "At 600 K its phonons are strongly damped. Heat then also shifts their frequencies, which is left out, and can change the value by a third or more.", "A separate calculation of its harmonic spectrum, by frozen waves, found no imaginary mode at its own wavevectors.", "The remaining notes are on the crystal's structure and ground state.", "Without a U, the gap in r²SCAN of a compound with moments on an open d shell can be several times too narrow."]}, "run_times": {"this_property": ["Drawing of randomly displaced supercells: 12 s on 4 vCPUs (Intel Xeon).", "r²SCAN single point, 22 runs (spin-polarised): from 14 min (400 atoms, 2×2×2 k-mesh) to 47 min (400 atoms, 12 k-points) on 32 vCPUs (Intel Xeon), summing to 8.5 h.", "r²SCAN single point, 18 runs (spin-polarised): from 9.5 min (240 atoms, 8 k-points) to 39 min (320 atoms, 6 k-points) on 16 vCPUs, summing to 6.1 h.", "PBEsol+U single point, 3 runs (80 atoms, spin-polarised): from 23 s (12 k-points) to 81 s (40 k-points) on 16 vCPUs, summing to 2.5 min.", "PBEsol+U search for the lowest filling of the orbitals (80 atoms, 4 k-points, spin-polarised, light settings): 56 s on 16 vCPUs (Intel Xeon).", "PBEsol+U relaxation (80 atoms, 12 k-points, spin-polarised, 7 steps): 1.8 min on 16 vCPUs (Intel Xeon).", "PBEsol+U single point with band energies, 2 runs (80 atoms, 40 k-points, spin-polarised): 3.8 min (bands at 36 k-points) and 6.5 min (bands at 23 k-points) on 16 vCPUs (Intel Xeon).", "PBEsol+U DFPT permittivity and Born charges with their ground state (80 atoms, 18 k-points, further k-points of its own for the field's response, spin-polarised): 15 min on 16 vCPUs (Intel Xeon).", "phono3py and FourPhonon, phonon Boltzmann transport with three-phonon scattering and randomly sampled four-phonon processes, after a fit of force constants to given forces (40 atoms, 126 three-phonon q-points): 18 min on 16 vCPUs (AMD EPYC).", "Together these used 384 vCPU-hours."]}}